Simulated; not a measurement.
{"formula": "YbNiIr", "space_group": "Imma", "property": "Mössbauer parameters", "of": {"nucleus": "193Ir"}, "method": {"name": "r²SCAN", "program": "dft", "known_error": "These runs use the DFT code's usual PAW data, as the ground state did."}, "notes": ["The hyperfine field rests on the calculated magnetic order, leaves out its orbital and dipolar parts, which can be as large, and isn't given as a value. It has hardly been tested at this nucleus, and may be several times off.", "Spin–orbit coupling is left out, which can move the gradients at and beside Yb and Ir. In our tests it moved some heavy elements' by next to nothing, and Bi's in Bi₂Se₃ by over half.", "The gradients are those of the magnetic state, whose order, uneven filling of the orbitals or slight distortion can give a site a gradient or an asymmetry that the structure's symmetry forbids.", "The remaining notes are on the crystal's structure and ground state.", "r²SCAN binds trivalent Yb too weakly, by about 0.6 eV for each Yb atom beyond its usual error, and divalent YbCl₂ by 0.4, in our tests against measurement. It also puts Yb's filled 4f levels too high, which narrows the gap of a compound of divalent Yb or closes it."], "caution": "The crystal's structure or ground state is in some doubt; see the notes after the results.", "structure": {"cell": {"a": 5.025, "b": 5.286, "c": 7.254}, "sites": [["Yb", "4e", 0, 0.25, 0.6244], ["Ni", "4c", 0.25, 0.25, 0.25], ["Ir", "4a", 0, 0, 0]], "relaxed_in": "r²SCAN", "starting_structure": "a guess, made by putting other elements into another crystal's structure, and relaxing or resizing it with learned potentials"}, "values": {"sites": {"Ir": {"isomer_shift_mm_per_s": 1.58, "quadrupole_splitting_mm_per_s": -3.58, "Vzz_1e21_V_per_m2": -23.0, "asymmetry": 0.24, "Vzz_axis": "at 40° to its shortest bond (to Ni)", "contact_hyperfine_field_T": null}}}, "ground_state": {"method": "r²SCAN", "program": "dft", "energy_above_hull_meV_per_atom": 0, "magnetic_order": "ferromagnetic", "kind_of_order_is_decided_in_this_method": false}, "notes_on_the_results": {"notes": ["The parameters are for atoms at rest. Velocities are for the γ ray of 73 keV. The splitting has the sign of eQVzz, for the ground level's tabulated quadrupole moment Q of +751 mb (Stone, IAEA, INDC(NDS)-0833, 2021).", "At Ir the calculation gives a contact hyperfine field of −2.9 T, counted as positive along the crystal's net spin moment.", "By Löwdin's projections in the DFT code, Ir's d orbitals hold 8.05 electrons, and dxy + dx²−y² − (dxz + dyz)/2 − dz² is +0.25, with z along the axis of Vzz. These counts move charge from anions to cations, so they compare only between sites with like neighbours, and to about 0.03 electron. A positive imbalance makes Vzz more positive, but uneven p orbitals, which aren't counted, often outweigh it.", "The isomer shift is against Ir metal, from the density at the nucleus by a straight line that is fitted to the measured shifts of 7 sites. So few sites make the known error itself unsure, and five of them are complex ions, which we calculated in salts of our own choice.", "The remaining notes are on the crystal's structure and ground state.", "The magnetic order is undecided, since the lowest states are too close to rank with confidence. DFT often gives a metal weak moments that the real one lacks, so this one's may not be real.", "Spin–orbit coupling takes the ground state's density of states at the Fermi level from 1.81 to 2.83 per eV per atom. So large a change may come from a sharp peak, and is then unreliable.", "Spin–orbit coupling takes the ground state's largest spin moment from 0.34 to 0.19 μB."]}, "run_times": {"this_property": ["r²SCAN single point with electric field gradients (6 atoms, 16×16×16 k-mesh, spin-polarised): 69 s on 16 vCPUs (Intel Xeon).", "r²SCAN single point with electric field gradients on a coarser k-mesh as a check (6 atoms, 1,944 k-points, spin-polarised): 89 s on 16 vCPUs (Intel Xeon).", "r²SCAN single point (6 atoms, 10×10×10 k-mesh, spin-polarised): 3.0 min on 16 vCPUs (AMD EPYC).", "Together these used 90 vCPU-minutes."]}}